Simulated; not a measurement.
{"formula": "LaZr2Pt2", "space_group": "I4/mmm", "property": "plasma frequency and Fermi velocity", "method": {"name": "r²SCAN", "program": "The DFT code and BoltzTraP2 26.3.1", "known_error": "In our tests on 28 metals, its plasma frequencies missed the measured ones by 13% in the median and were mostly too high, most of all in the magnets Fe and FeSn, at 1.7 and 2.6 times the measured."}, "notes": ["BoltzTraP2 interpolated the bands from 161 irreducible k-points. The sums over the Fermi surface are at 300 K, without spin–orbit coupling. The plasma frequency is Drude's, unscreened. All electrons are taken to have one mean free path λ, which isn't calculated. Correlations that make electrons heavier are left out."], "values": {"plasma_frequency_eV": 4.44, "rms_fermi_velocity_1e5_m_per_s": 5.1, "resistivity_times_mean_free_path_1e-16_ohm_m2": 13.0, "lowest_plasma_frequency_eV": 4.11, "highest_plasma_frequency_eV": 4.59, "resistivity_times_mean_free_path_along_best_axis_1e-16_ohm_m2": 11.9, "resistivity_times_mean_free_path_along_worst_axis_1e-16_ohm_m2": 15.9}, "structure": {"cell": {"a": 4.662, "c": 10.839}, "sites": [["La", "2a", 0, 0, 0], ["Zr", "4d", 0, 0.5, 0.25], ["Pt", "4e", 0, 0, 0.3759]], "relaxed_in": "r²SCAN", "starting_structure": "a calculated one from the Open Quantum Materials Database"}, "ground_state": {"method": "r²SCAN", "program": "dft", "energy_above_hull_meV_per_atom": 58, "magnetic_order": "none"}, "notes_on_the_results": {"notes": ["The plasma frequency is 4.59 eV in the ab plane and 4.11 along c, with a root mean square of 4.44. On their own k-mesh, these sums have 0.68 states per eV and atom at the Fermi level.", "The resistivity times λ is 11.9 × 10⁻¹⁶ Ω m² in the ab plane and 15.9 along c, with a harmonic mean of 13.0."]}, "run_times": {"this_property": ["r²SCAN single point with band energies, 3 runs (5 atoms, 400 k-points): from 11 s (bands at 66 k-points) to 22 s (bands at 320 k-points) on 4 vCPUs (AMD EPYC), summing to 48 s.", "BoltzTraP2, band interpolation and Boltzmann transport, 2 runs (5 atoms, 3 bands): 4 s (66 irreducible k-points) and 4 s (161 irreducible k-points) on 4 vCPUs (Intel Xeon).", "Together these used 3.7 vCPU-minutes."]}}